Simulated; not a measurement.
{"formula": "Cu3S2F2", "space_group": "P2_1/c", "property": "Bader charges", "method": {"name": "r²SCAN, with Bader's analysis of the density", "program": "our DFT code", "known_error": "In our tests on over 100 crystals, our DFT code's and VASP's mean charges of an element differed by 0.01 e in the median, and by about 0.3 e at most, in perchlorates, where our DFT code's match a calculation with all the electrons."}, "notes": ["Sites are numbered by element in the order of the structure's list, and are given only where an element's atoms differ by 0.05 e or more.", "A Bader charge is not an oxidation state: in a salt it's usually smaller, and in an alloy it also counts how the atoms share the space.", "Our own script averages the atoms' charges, and gives any maximum of the density on a bond between two like atoms of a non-metal or metalloid to those atoms.", "Electrons between the atoms, as in an electride, count as an atom's unless the density has a maximum there.", "The remaining notes are on the crystal's structure and ground state.", "r²SCAN can give a metal moments that are too large, or that the real one lacks, and can choose the wrong order."], "caution": "The crystal's structure or ground state is in some doubt; see the notes after the results.", "structure": {"cell": {"a": 5.289, "b": 7.77, "c": 6.113, "beta": 120.34}, "sites": [["Cu", "2a", 0, 0, 0], ["Cu", "4e", 0.3434, 0.0821, 0.7012], ["S", "4e", 0.4019, 0.1562, 0.0774], ["F", "4e", 0.1408, 0.517, 0.8611]], "relaxed_in": "r²SCAN", "starting_structure": "a calculated one from the Alexandria database"}, "values": {"mean_charges_e": {"Cu": 0.89, "S": -0.59, "F": -0.74}, "charges_of_unlike_sites_e": {"Cu1": 0.98, "Cu2": 0.84}, "mean_basin_volumes_Å3": {"Cu": 12.2, "S": 22.4, "F": 13.5}}, "ground_state": {"method": "r²SCAN", "program": "our DFT code", "energy_above_hull_meV_per_atom": 119, "magnetic_order": "antiferromagnetic"}, "notes_on_the_results": {"notes": ["The remaining notes are on the crystal's structure and ground state.", "The ground state's bands, in r²SCAN, touch or overlap only slightly, and that functional can close a real gap."]}, "run_times": {"this_property": ["Our DFT code, r²SCAN single point with Bader charges (28 atoms, 192 k-points, spin-polarised): 3.1 min on 16 vCPUs (AMD EPYC)."]}}